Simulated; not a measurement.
{"formula": "Cu4FeGe2S7", "space_group": "C2", "property": "lattice thermal conductivity", "of": {"temperature_K": 300}, "method": {"name": "the phonons' Boltzmann equation with three-phonon, four-phonon and isotope scattering but none by spins, and wave-like tunnelling between branches, on forces from r²SCAN", "program": "The DFT code, phono3py 4.13 and FourPhonon 1.3, with our own scripts for the force constants", "known_error": "In our test of r²SCAN near 300 K on 44 crystals that are bonded in three dimensions, it lay typically 13% above single crystals' measured values and 50% above polycrystals', and one in ten was off by a factor of 2. None of those was a metal or a magnet, or held hydrogen."}, "notes": ["The crystal is taken as perfectly ordered, and any mixing of its elements on one kind of site, as in a solid solution, would usually lower the conductivity, and greatly if their masses differ widely.", "The conductivity is a mean over directions, for the perfect lattice as it is at 0 K, whether or not that survives to this temperature.", "The force constants were fitted to the forces in 70 randomly displaced supercells, with Born charges found by perturbation theory with PBEsol+U, on the crystal as relaxed in that, with a U of 3.5 eV on Fe.", "The strongest bonds set the cubic forces' share, which says little of a loosely held atom.", "The carriers' medians are weighted by the heat that each mode carries, and that of the free path needn't be the product of the other two. These medians follow whichever modes still carry the heat, so more scattering can raise them.", "Branches are counted from the lowest at each wavevector.", "The phonons' mesh has 630 wavevectors, and a listed mode's share of the heat is that of all its equivalent wavevectors together. The modes nearest Γ also stand for the longer waves that the mesh misses, so their shares, and those of the lowest frequencies, depend on the mesh.", "Tunnelling between branches is in the conductivity, and is left out of the shares of the heat and of the medians.", "The grains' walls are taken to scatter every phonon.", "This cell is nearly made up of copies of a smaller one, whose branches it folds together, so tunnelling's share isn't settled. In our test, on structures that a learned potential relaxed and with its forces, practically pure MgO, Si and AlN in cells of 16 to 64 atoms got 11 to 25% less conductivity than in their own cells, and up to 22% of it counted as tunnelling, against under 1%.", "An element's sites are numbered in the order in which the structure lists them.", "The heat capacity and the diffusivity too are the vibrations' alone.", "Wavevectors q are in the reciprocal axes of the conventional cell.", "The remaining notes are on the crystal's structure and ground state.", "r²SCAN can choose the wrong magnetic order, or give one to a crystal that really has none."], "caution": "The crystal's structure or ground state is in some doubt; see the notes after the results.", "values": {"conductivity_W_per_m_K": 7.2, "conductivity_by_axis_W_per_m_K": {"a": 7.4, "b": 7.0, "c": 7.2}, "principal_conductivities_W_per_m_K": [6.9, 7.0, 7.6], "isotopically_pure_conductivity_W_per_m_K": 7.2, "conductivity_in_100_nm_grains_W_per_m_K": 2.9, "frequency_below_which_heat_is_carried_in_100_nm_grains_cm-1": {"50%": 50, "90%": 85}, "percent_of_heat_by_the_lowest_three_branches_in_100_nm_grains": 84, "lattice_thermal_diffusivity_mm2_per_s": 3.5, "isochoric_heat_capacity_MJ_per_m3_K": 2.04, "heat_carriers": {"median_free_path_nm": 170, "median_speed_km_per_s": 2.9, "median_lifetime_ps": 57, "percent_of_heat_capacity_that_carries_half_the_heat": 0.34}, "frequency_below_which_heat_is_carried_cm-1": {"50%": 38, "90%": 62}, "percent_of_heat_by_frequency_cm-1": {"0 to 20": 11, "20 to 30": 20, "30 to 40": 28, "40 to 50": 15, "50 to 60": 14, "60 to 70": 7, "70 to 80": 2, "over 80": 4}, "percent_of_heat_by_branch": {"1": 41, "2": 31, "3": 22, "4": 2, "5": 0, "6": 0, "7 to 42": 4}, "modes_that_carry_the_most_heat": [{"branch": 1, "at": "q = (0, 0, 1/7)", "equivalent_wavevectors": 2, "frequency_cm-1": 15, "speed_km_per_s": 3.1, "lifetime_ps": 310, "percent_of_heat": 3.6}, {"branch": 3, "at": "q = (1/5, 0, 0)", "equivalent_wavevectors": 2, "frequency_cm-1": 30, "speed_km_per_s": 5.2, "lifetime_ps": 96, "percent_of_heat": 3.2}, {"branch": 1, "at": "q = (1/5, 0, 0)", "equivalent_wavevectors": 2, "frequency_cm-1": 17, "speed_km_per_s": 3.4, "lifetime_ps": 220, "percent_of_heat": 3.1}, {"branch": 3, "at": "q = (0, 0, 1/7)", "equivalent_wavevectors": 2, "frequency_cm-1": 31, "speed_km_per_s": 5.3, "lifetime_ps": 90, "percent_of_heat": 3.0}, {"branch": 3, "at": "q = (0, 1/9, 0)", "equivalent_wavevectors": 2, "frequency_cm-1": 35, "speed_km_per_s": 4.9, "lifetime_ps": 77, "percent_of_heat": 2.9}, {"branch": 1, "at": "q = (0, 1/9, 0)", "equivalent_wavevectors": 2, "frequency_cm-1": 22, "speed_km_per_s": 3.1, "lifetime_ps": 160, "percent_of_heat": 2.5}, {"branch": 2, "at": "q = (1/5, 0, 0)", "equivalent_wavevectors": 2, "frequency_cm-1": 19, "speed_km_per_s": 3.3, "lifetime_ps": 190, "percent_of_heat": 2.4}, {"branch": 3, "at": "q = (0, 1/9, 1/7)", "equivalent_wavevectors": 4, "frequency_cm-1": 50, "speed_km_per_s": 5.2, "lifetime_ps": 32, "percent_of_heat": 2.1}], "heat_capacity_weighted_anharmonic_linewidth_percent_of_frequency": 2.9, "cubic_forces_at_classical_thermal_displacements_percent_of_harmonic": 21, "four_phonon_percent_of_heat_carrying_phonons_scattering": 12, "tunnelling_percent_of_conductivity": null}, "structure": {"cell": {"a": 11.708, "b": 5.315, "c": 8.343, "beta": 98.55}, "sites": [["Cu", "4c", 0.1422, 0, 0.4335], ["Cu", "4c", 0.2118, 0.5029, 0.1429], ["Fe", "2a", 0, 0.0105, 0], ["Ge", "4c", 0.0754, 0.5195, 0.7167], ["S", "2b", 0, 0.2617, 0.5], ["S", "4c", 0.0705, 0.7556, 0.2168], ["S", "4c", 0.1445, 0.2593, 0.9229], ["S", "4c", 0.2171, 0.7508, 0.6444]], "relaxed_in": "r²SCAN", "starting_structure": "a calculated one from the Open Quantum Materials Database"}, "ground_state": {"method": "r²SCAN", "program": "dft", "energy_above_hull_meV_per_atom": 0, "magnetic_order": "antiferromagnetic"}, "notes_on_the_results": {"notes": ["The direction of the lowest principal value lies 32° from the normal to a and b.", "The forces are those of the antiferromagnetic state that was calculated, at 0 K. Its spins then have less symmetry than the crystal, so the fit averages the force constants over their domains, and misses the harmonic forces by 0.8%. Heat that the spins carry is left out, and so is their scattering of phonons. That scattering would lower the lattice's part, above all where the spins are disordered. In our test at 300 K, MnF₂, MnO and MnTe, and NiO and Fe₂O₃ with a U, came out at 0.7 to 1.4 times their measured conductivities, but Cr₂O₃ at 3.4 times.", "The conductivity would be 14% higher without four-phonon scattering, and unchanged in the relaxation-time approximation.", "Our own correction for the longest sound waves, which phono3py's mesh samples poorly, gives 18% of the conductivity.", "Tunnelling isn't calculated again for the mean values without four-phonon scattering, with one isotope of each element and in grains, but is held at 0.19 W/(m K).", "By the fitted force constants, the lowest optical mode at Γ is 74 cm⁻¹, moving the atoms mostly along a, with 62% of its kinetic energy on Cu (53% on Cu2), 19% on S and 16% on Ge; and the lowest mode of the waves that double the cell, at q = (0, 0, 1/2), is 45 cm⁻¹, moving the atoms mostly along a, with 52% of its kinetic energy on Cu (38% on Cu1 and 13% on Cu2), 27% on S (11% on S4) and 21% on Ge.", "A separate calculation of its harmonic spectrum, by frozen waves, found no imaginary mode at its own wavevectors.", "The remaining notes are on the crystal's structure and ground state.", "Without a U, the gap in r²SCAN of a compound with moments on an open d shell can be several times too narrow."]}, "run_times": {"this_property": ["Drawing of randomly displaced supercells: 3 s on 4 vCPUs (Intel Xeon).", "r²SCAN single point, 74 runs (spin-polarised): from 38 s (84 atoms, 4 k-points) to 4.8 min (140 atoms, 9 k-points) on 16 vCPUs, summing to 2.3 h.", "PBEsol+U single point, 4 runs (28 atoms, spin-polarised): from 15 s (18 k-points) to 56 s (90 k-points) on 16 vCPUs (AMD EPYC), summing to 2.4 min.", "PBEsol+U search for the lowest filling of the orbitals (28 atoms, 6 k-points, spin-polarised, light settings): 40 s on 4 vCPUs (AMD EPYC).", "PBEsol+U relaxation (28 atoms, 40 k-points, spin-polarised, 6 steps): 95 s on 16 vCPUs (AMD EPYC).", "PBEsol+U single point with band energies, 2 runs (28 atoms, 90 k-points, spin-polarised): 92 s (bands at 22 k-points) and 3.1 min (bands at 169 k-points) on 16 vCPUs.", "PBEsol+U DFPT permittivity and Born charges with their ground state (28 atoms, 90 k-points, spin-polarised): 72 min on 32 vCPUs (Intel Xeon).", "phono3py and FourPhonon, phonon Boltzmann transport with three-phonon scattering and randomly sampled four-phonon processes, after a fit of force constants to given forces (14 atoms, 630 three-phonon q-points): 9.6 min on 16 vCPUs (AMD EPYC).", "Together these used 80 vCPU-hours."]}}